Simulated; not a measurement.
{"formula": "K3MnBr5", "space_group": "I4/mcm", "property": "altermagnetism and spin splitting", "method": {"name": "r²SCAN+U+rVV10 (U = 1.7 eV on Mn)", "program": "dft", "known_error": "Its classing of a given order agreed with a second analysis for all 137 antiferromagnets in our tests, so it is as sure as the calculated order and structure."}, "notes": ["The remaining notes are on the crystal's structure and ground state.", "In our tests on five chlorides and bromides, the gap in r²SCAN with a U was up to 1.5 eV too narrow.", "r²SCAN+U+rVV10 can choose the wrong magnetic order, or give one to a crystal that really has none."], "values": {"is_altermagnet": false, "largest_spin_moment_within_a_sphere_μB": 4.39}, "structure": {"cell": {"a": 8.697, "c": 15.09}, "sites": [["K", "4a", 0, 0, 0.25], ["K", "8h", 0.1541, 0.6541, 0], ["Mn", "4b", 0, 0.5, 0.25], ["Br", "4c", 0, 0, 0], ["Br", "16l", 0.1575, 0.6575, 0.3533]], "relaxed_in": "r²SCAN+U+rVV10 (U = 1.7 eV on Mn)", "starting_structure": "a calculated one from the Alexandria database"}, "ground_state": {"method": "r²SCAN+U+rVV10", "program": "dft", "energy_above_hull_meV_per_atom": 33, "magnetic_order": "antiferromagnetic"}, "notes_on_the_results": {"notes": ["In the calculated order, spins are opposed in all of the Mn–Mn pairs at 6.15 Å and in all at 7.54 Å. The real crystal's pattern can be another.", "It isn't an altermagnet, since an inversion takes one spin's atoms to the other's, which makes the two spins' bands the same at every k-point. None of the orders that were searched is one."]}}